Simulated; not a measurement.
{"formula": "KCuBr3", "space_group": "P2_1/c", "property": "Bader charges", "method": {"name": "r²SCAN+U+rVV10 (U = 3 eV on Cu), with Bader's analysis of the density", "program": "our DFT code", "known_error": "In our tests on over 100 crystals, our DFT code's and VASP's mean charges of an element differed by 0.01 e in the median, and by about 0.3 e at most, in perchlorates, where our DFT code's match a calculation with all the electrons."}, "notes": ["Sites are numbered by element in the order of the structure's list, and are given only where an element's atoms differ by 0.05 e or more.", "A Bader charge is not an oxidation state: in a salt it's usually smaller, and in an alloy it also counts how the atoms share the space.", "Our own script averages the atoms' charges, and gives any maximum of the density on a bond between two like atoms of a non-metal or metalloid to those atoms.", "The remaining notes are on the crystal's structure and ground state.", "In our tests on five chlorides and bromides, the gap in r²SCAN with a U was up to 1.5 eV too narrow.", "r²SCAN+U+rVV10 can choose the wrong magnetic order, or give one to a crystal that really has none."], "structure": {"cell": {"a": 4.159, "b": 14.415, "c": 9.139, "beta": 96.36}, "sites": [["K", "4e", 0.2731, 0.1701, 0.0602], ["Cu", "4e", 0.2662, 0.5495, 0.8398], ["Br", "4e", 0.2304, 0.7027, 0.7319], ["Br", "4e", 0.1942, 0.5073, 0.3254], ["Br", "4e", 0.3124, 0.1009, 0.4656]], "relaxed_in": "r²SCAN+U+rVV10 (U = 3 eV on Cu)", "starting_structure": "a guess, made by putting other elements into another crystal's structure, and relaxing or resizing it with learned potentials"}, "values": {"mean_charges_e": {"K": 0.85, "Cu": 0.83, "Br": -0.56}, "charges_of_unlike_sites_e": {"Br1": -0.61, "Br2": -0.6, "Br3": -0.47}, "mean_basin_volumes_Å3": {"K": 20.9, "Cu": 12.5, "Br": 34.3}}, "ground_state": {"method": "r²SCAN+U+rVV10", "program": "our DFT code", "energy_above_hull_meV_per_atom": 0, "magnetic_order": "antiferromagnetic"}, "run_times": {"this_property": ["Our DFT code, r²SCAN+U+rVV10 single point with Bader charges (20 atoms, 80 k-points, spin-polarised): 2.4 min on 16 vCPUs (Intel Xeon)."]}}